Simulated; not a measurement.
{"material": "amorphous SiO₂/largely crystalline HfO₂ with an oxide layer of 75% Ca and 25% V", "family": "dipole layers between amorphous silica and largely crystalline hafnia", "design": {"dopant": "Ca", "codopant": "V", "share": 25}, "added_cations_1e14_per_cm2": {"Ca": 5.44, "V": 1.81}, "method": "Learned potentials made this structure. NEP89 quenched the two films, and PET-MAD relaxed them, and then, with every mass set to 25 u, melted the middle of the stack at 5000 K, held it at 3200 K for 4.5 ps, cooled it to 1400 K in 9 ps and then to 100 K, and relaxed it. r²SCAN at 500 eV (PAW, Γ point, dipole correction) then relaxed it for up to 12 steps, towards 0.12 eV/Å. Atoms tagged 0 stayed where the potentials put them, and those tagged 2 moved as one body. The undoped stacks' and crystalline oxides' values were calculated beforehand in the DFT code, with the same PAW files. A threshold shift is the vacuum step of a blank, which is the same stack with a layer of HfO₂, less this stack's.", "check_against_measurements": "This method missed its check: for six elements, differences between mean shifts were 0.32 V off, where 0.25 was allowed and predicting no change gives 0.44. That supports a large change's direction, and not its size. The other quantities are unchecked. No measured shift was compared for Ca. No measured shift was compared for V.", "limits": "There is no silicon channel, gate metal or fixed charge, and the layer was put at the interface by hand. The potentials have no explicit long-range electrostatics. PET-MAD's energies favour large dipoles more than r²SCAN's do, so it probably exaggerates differences between layers. The slab's free faces can set its gap. The melt's height is fixed by an assumed volume for each oxide, which the added thickness mostly repeats.", "note": "This is one small glass. Its step scatters from glass to glass by 0.6 to 1.2 V, depending on the layer, so only the mean of many is a prediction. A state's shares are as the DFT code divides it among the atoms, and another division would give other shares.", "zero_of_the_shifts": "The blank only adds HfO₂ to HfO₂, which should shift nothing, yet its vacuum step lies 0.26 ± 0.05 V from that of the stack with no layer, for an unknown cause. So the zero of these shifts is unsure by about that much, and those from the blank were mostly more negative than the measured ones.", "threshold_shift_of_all_cells_V": {"mean": -0.585, "standard_error": 0.078, "cells": 127, "mean_from_the_stack_with_no_layer": -0.326}, "r2SCAN": {"vacuum_step_hafnia_less_silica_eV": 0.007, "slab_gap_eV": 2.978, "highest_filled_state_shares": {"O": 0.95, "Si": 0.0, "Hf": 0.05, "Ca": 0.0, "V": 0.0}, "lowest_empty_state_shares": {"O": 0.29, "Si": 0.0, "Hf": 0.02, "Ca": 0.02, "V": 0.67}, "threshold_shift_V": -1.005, "largest_force_left_eV_per_angstrom": 0.108, "dopants": {"Ca": {"effective_coordination_number": 4.72, "oxygen_bond_angstrom": 2.313, "share_of_its_oxygens_on_Si": 0.48, "share_of_its_oxygens_on_Hf": 0.38}, "V": {"effective_coordination_number": 4.01, "oxygen_bond_angstrom": 1.73, "share_of_its_oxygens_on_Si": 0.0, "share_of_its_oxygens_on_Hf": 0.5}}, "Si_O_Si_bridges": 46, "oxygens_on_one_Si": 5, "O_O_bonds": 0}, "structure_from_the_learned_potentials": {"cell_angstrom": [10.5, 10.5, 29.0], "elements": "O O Si Si Si Si O Si O O O Si O O O O O O O O Si Si Si Si O O O O O O O Si O O O O O O Si O Si O O O Si Si Si Si O O Si Si Si O O O Si O O O O O O Si Si Si O O O O O O Hf O O O Hf O Hf O O Hf Hf O Hf O O O O Hf O Hf Hf O O O O O O O O O O O O O O O O Hf O O Hf Hf O Hf O O O O Hf Hf Hf O Hf Hf Hf Hf O O O O O O Hf O O O O Hf Hf O O Hf Ca Ca V O Ca O O Ca V O O O Ca O O O O O Ca", "tags": "0100001111100111010100100100001000100110110110111110111110110001001100001121112222212221222111221122212121111112122221121212122112112221121121211111111111111111111", "positions_angstrom": [[1.488, 1.186, 6.949], [3.318, 1.484, 9.706], [5.208, 3.607, 6.293], [2.001, 6.512, 8.514], [0.108, 1.765, 7.643], [2.524, 10.424, 6.723], [0.828, 4.656, 14.138], [5.822, 10.332, 13.84], [2.721, 3.667, 11.204], [6.747, 9.131, 13.236], [6.246, 1.283, 13.198], [10.142, 4.735, 7.943], [2.964, 9.984, 8.241], [10.414, 8.657, 9.894], [4.553, 9.858, 10.486], [4.697, 2.824, 14.681], [0.076, 7.246, 5.149], [7.77, 6.771, 13.371], [6.92, 10.474, 6.161], [4.368, 9.616, 13.132], [5.449, 0.636, 6.495], [6.545, 5.991, 6.434], [4.305, 4.717, 11.605], [3.738, 6.014, 6.158], [5.057, 3.62, 7.909], [6.789, 3.851, 9.836], [7.717, 6.801, 5.678], [5.443, 2.107, 5.816], [2.614, 6.814, 5.325], [1.752, 9.341, 5.791], [2.089, 7.152, 9.989], [5.653, 4.68, 8.972], [9.348, 0.839, 7.134], [1.266, 7.563, 7.517], [8.114, 8.452, 11.116], [9.539, 5.99, 7.122], [3.376, 6.123, 7.743], [2.173, 9.357, 11.487], [8.286, 4.001, 10.39], [9.103, 8.836, 6.264], [3.581, 10.114, 11.802], [0.259, 1.832, 9.196], [10.342, 3.314, 7.163], [9.346, 8.937, 13.622], [5.751, 2.839, 13.474], [9.23, 7.217, 6.078], [2.569, 2.072, 11.052], [8.137, 8.364, 12.802], [4.518, 5.121, 10.02], [9.201, 4.542, 9.21], [10.085, 1.568, 10.623], [4.172, 0.146, 9.12], [1.151, 8.175, 10.904], [6.974, 4.01, 13.628], [8.369, 5.076, 11.594], [0.724, 7.387, 12.213], [7.214, 5.357, 12.699], [7.96, 9.428, 8.358], [0.973, 1.682, 11.461], [9.15, 0.262, 10.51], [6.523, 4.466, 5.867], [3.907, 4.44, 5.73], [3.986, 0.092, 5.975], [8.863, 9.28, 9.902], [1.427, 7.761, 5.901], [8.323, 10.082, 6.932], [5.031, 3.338, 12.101], [3.39, 5.61, 12.625], [5.176, 6.732, 5.967], [1.083, 5.178, 8.554], [6.45, 5.825, 8.085], [5.37, 0.556, 8.114], [7.438, 1.84, 19.716], [7.62, 8.406, 18.026], [7.496, 4.263, 22.029], [0.446, 5.712, 18.295], [5.855, 9.619, 18.482], [9.197, 5.635, 20.164], [7.496, 8.044, 23.408], [0.501, 6.797, 21.826], [3.996, 4.269, 22.038], [5.746, 5.38, 22.312], [3.994, 8.047, 23.413], [0.295, 8.479, 18.076], [5.746, 0.136, 22.32], [0.496, 4.268, 22.038], [9.246, 1.498, 23.8], [2.164, 9.951, 16.167], [2.245, 1.503, 23.808], [3.996, 2.799, 23.432], [5.746, 1.5, 23.798], [0.538, 7.101, 19.675], [7.537, 7.019, 19.703], [4.052, 0.216, 18.173], [2.246, 9.195, 23.844], [2.246, 3.948, 23.851], [7.444, 3.238, 18.166], [0.31, 0.487, 18.193], [9.242, 3.943, 23.85], [0.499, 9.522, 22.028], [3.988, 1.55, 21.845], [5.73, 0.372, 20.153], [2.244, 6.753, 23.791], [3.902, 5.663, 18.259], [7.494, 1.545, 21.843], [2.284, 2.933, 19.982], [6.066, 7.468, 15.546], [5.78, 5.628, 20.085], [7.562, 5.753, 18.13], [5.709, 4.343, 18.403], [4.62, 8.029, 17.755], [3.984, 6.798, 21.827], [9.203, 9.667, 18.648], [0.498, 8.045, 23.413], [5.748, 9.191, 23.84], [2.246, 0.141, 22.326], [7.496, 9.518, 22.022], [0.478, 3.21, 18.252], [5.558, 10.393, 15.389], [3.994, 9.522, 22.028], [1.952, 9.757, 18.096], [0.496, 2.798, 23.432], [3.947, 1.712, 19.671], [9.247, 6.748, 23.78], [0.493, 1.821, 19.739], [9.246, 5.379, 22.312], [2.246, 5.385, 22.317], [4.039, 7.044, 19.693], [7.496, 0.403, 18.257], [5.749, 3.945, 23.85], [5.656, 2.892, 19.914], [2.193, 0.408, 20.055], [5.744, 6.751, 23.778], [0.498, 1.55, 21.845], [7.496, 2.796, 23.428], [2.239, 5.706, 20.191], [9.231, 0.405, 20.232], [9.245, 9.188, 23.838], [9.405, 4.631, 16.31], [9.233, 4.348, 18.494], [9.247, 0.135, 22.321], [5.798, 8.221, 19.953], [7.494, 6.792, 21.824], [2.194, 4.386, 18.525], [8.192, 6.766, 16.125], [1.154, 5.214, 12.004], [4.828, 6.77, 16.434], [9.014, 2.704, 11.027], [0.874, 8.638, 14.411], [1.914, 4.629, 16.462], [3.296, 1.152, 12.198], [3.302, 4.569, 14.747], [0.418, 5.198, 15.7], [3.95, 3.056, 18.014], [2.38, 8.173, 19.45], [9.241, 8.187, 20.043], [3.866, 1.122, 16.061], [5.774, 5.761, 12.09], [9.193, 2.904, 19.978], [0.105, 6.862, 15.566], [3.582, 6.812, 15.284], [5.444, 5.131, 16.423], [4.913, 7.372, 13.453]]}, "structure_after_r2SCAN": {"cell_angstrom": [10.5, 10.5, 29.0], "elements": "O O Si Si Si Si O Si O O O Si O O O O O O O O Si Si Si Si O O O O O O O Si O O O O O O Si O Si O O O Si Si Si Si O O Si Si Si O O O Si O O O O O O Si Si Si O O O O O O Hf O O O Hf O Hf O O Hf Hf O Hf O O O O Hf O Hf Hf O O O O O O O O O O O O O O O O Hf O O Hf Hf O Hf O O O O Hf Hf Hf O Hf Hf Hf Hf O O O O O O Hf O O O O Hf Hf O O Hf Ca Ca V O Ca O O Ca V O O O Ca O O O O O Ca", "tags": "0100001111100111010100100100001000100110110110111110111110110001001100001121112222212221222111221122212121111112122221121212122112112221121121211111111111111111111", "positions_angstrom": [[1.488, 1.186, 6.949], [3.289, 1.468, 9.67], [5.208, 3.607, 6.293], [2.001, 6.512, 8.514], [0.108, 1.765, 7.643], [2.524, 10.424, 6.723], [0.334, 4.542, 13.693], [5.66, 10.252, 13.863], [2.656, 3.644, 11.06], [6.565, 9.089, 13.167], [6.098, 1.207, 13.241], [10.142, 4.735, 7.943], [2.964, 9.984, 8.241], [10.35, 8.616, 9.819], [4.517, 9.862, 10.497], [4.404, 2.766, 14.457], [0.076, 7.246, 5.149], [7.588, 6.753, 13.277], [6.92, 10.474, 6.161], [4.197, 9.623, 13.134], [5.449, 0.636, 6.495], [6.545, 5.991, 6.434], [4.21, 4.628, 11.5], [3.738, 6.014, 6.158], [5.057, 3.62, 7.909], [6.789, 3.83, 9.785], [7.717, 6.801, 5.678], [5.443, 2.107, 5.816], [2.614, 6.814, 5.325], [1.752, 9.341, 5.791], [2.08, 7.165, 9.973], [5.653, 4.68, 8.972], [9.348, 0.839, 7.134], [1.266, 7.563, 7.517], [7.989, 8.412, 11.032], [9.539, 5.99, 7.122], [3.376, 6.123, 7.743], [2.09, 9.388, 11.38], [8.263, 3.99, 10.383], [9.103, 8.836, 6.264], [3.486, 10.126, 11.77], [0.208, 1.798, 9.196], [10.342, 3.314, 7.163], [9.157, 8.953, 13.508], [5.582, 2.775, 13.378], [9.23, 7.217, 6.078], [2.499, 2.055, 10.991], [7.962, 8.34, 12.717], [4.466, 5.114, 9.945], [9.241, 4.56, 9.253], [10.028, 1.533, 10.626], [4.172, 0.146, 9.12], [1.087, 8.187, 10.838], [6.789, 3.946, 13.567], [8.271, 5.029, 11.604], [0.644, 7.378, 12.116], [7.069, 5.298, 12.665], [7.96, 9.428, 8.358], [0.914, 1.703, 11.447], [9.135, 0.203, 10.536], [6.523, 4.466, 5.867], [3.907, 4.44, 5.73], [3.986, 0.092, 5.975], [8.808, 9.249, 9.882], [1.427, 7.761, 5.901], [8.323, 10.082, 6.932], [4.962, 3.233, 11.929], [3.252, 5.522, 12.472], [5.176, 6.732, 5.967], [1.083, 5.178, 8.554], [6.45, 5.825, 8.085], [5.37, 0.556, 8.114], [6.897, 1.888, 19.21], [7.122, 8.463, 17.491], [6.946, 4.33, 21.51], [-0.107, 5.764, 17.774], [5.349, 9.728, 17.853], [8.649, 5.707, 19.644], [6.946, 8.111, 22.889], [-0.049, 6.864, 21.308], [3.446, 4.335, 21.52], [5.196, 5.446, 21.794], [3.444, 8.114, 22.895], [-0.217, 8.527, 17.542], [5.196, 0.202, 21.802], [-0.054, 4.334, 21.52], [8.696, 1.565, 23.282], [1.747, 9.969, 15.745], [1.695, 1.57, 23.29], [3.446, 2.866, 22.913], [5.196, 1.567, 23.28], [-0.011, 7.148, 19.159], [6.986, 7.104, 19.196], [3.507, 0.313, 17.698], [1.696, 9.262, 23.326], [1.696, 4.014, 23.333], [6.894, 3.286, 17.663], [-0.198, 0.544, 17.691], [8.692, 4.01, 23.331], [-0.051, 9.588, 21.51], [3.438, 1.616, 21.327], [5.213, 0.446, 19.6], [1.694, 6.819, 23.273], [3.362, 5.802, 17.737], [6.944, 1.612, 21.324], [1.74, 2.982, 19.507], [5.568, 7.432, 15.205], [5.219, 5.71, 19.578], [6.987, 5.804, 17.635], [5.185, 4.402, 17.916], [4.001, 8.155, 17.261], [3.434, 6.864, 21.309], [8.689, 9.732, 18.129], [-0.052, 8.112, 22.894], [5.198, 9.258, 23.321], [1.696, 0.208, 21.807], [6.946, 9.585, 21.503], [-0.061, 3.272, 17.778], [5.318, 10.298, 15.414], [3.444, 9.589, 21.51], [1.446, 9.815, 17.68], [-0.054, 2.865, 22.914], [3.424, 1.79, 19.184], [8.697, 6.815, 23.262], [-0.056, 1.876, 19.24], [8.696, 5.446, 21.794], [1.696, 5.452, 21.798], [3.519, 7.158, 19.206], [7.013, 0.477, 17.739], [5.199, 4.012, 23.332], [5.119, 2.973, 19.422], [1.655, 0.466, 19.558], [5.194, 6.818, 23.26], [-0.052, 1.617, 21.327], [6.946, 2.863, 22.91], [1.695, 5.771, 19.674], [8.699, 0.469, 19.714], [8.695, 9.255, 23.32], [8.862, 4.609, 15.84], [8.682, 4.39, 18.009], [8.697, 0.202, 21.803], [5.278, 8.311, 19.375], [6.944, 6.858, 21.306], [1.657, 4.431, 18.069], [7.787, 6.892, 15.782], [1.033, 5.212, 11.745], [4.233, 6.818, 16.052], [8.932, 2.654, 10.98], [0.692, 8.509, 14.28], [1.414, 4.598, 16.015], [3.202, 1.158, 12.163], [3.007, 4.512, 14.552], [-0.095, 5.106, 15.244], [3.396, 3.15, 17.541], [1.823, 8.243, 19.01], [8.706, 8.256, 19.519], [3.382, 1.056, 15.596], [5.649, 5.673, 12.003], [8.646, 2.964, 19.481], [-0.343, 6.76, 15.123], [3.024, 6.914, 14.872], [4.798, 5.13, 15.94], [4.598, 7.322, 13.156]]}, "run_times": ["melt and quench of 2 cells with the learned potential PET-MAD, 64 runs (163 atoms): 2,409 to 5,309 s each on 4 vCPUs (AMD EPYC, Intel Xeon).", "r²SCAN relaxation, 127 runs (163 atoms): 123 to 1,104 s each on 16 vCPUs (AMD EPYC, Intel Xeon).", "HSE06 single point, 4 runs (163 atoms): 705 to 958 s each on 16 vCPUs (AMD EPYC, Intel Xeon)."]}